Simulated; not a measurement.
{"formula": "Al2Si2O7", "space_group": "C2/m", "property": "point defect", "of": {"defect": "Si vacancy"}, "method": {"name": "r²SCAN supercell at one k-point, searched from several starting structures in PBEsol, corrected for its size, and set against HSE06's band edges", "program": "VASP 6.6.1, with our DFT code for the band edges and the permittivity, and pydefect 0.10.1 for the correction"}, "notes": ["Charges from +4 to −4 were calculated, in a supercell of 88 atoms whose images lie 9.7 Å apart. There, at one mean-value k-point, away from Γ, VASP relaxed 65 defect structures with PBEsol, and then, with r²SCAN, the best at each charge that the defect held. A relaxation stops, often at its first step in the second functional, once it is predicted to gain under 4 meV more in the first or 8 meV in the second, and that gain is counted. One that runs out of steps may have up to 50 meV left. The size correction (after Kumagai and Oba) uses a static permittivity of 7.7 to 18.7 by axis.", "Each charge's spin was chosen at a k-point that splits degenerate levels, and in PBEsol unless another came close there, so a higher one may be the true one. Only the nearest neighbours are listed, so longer bonds may be left out.", "The remaining notes are on the crystal's structure and ground state.", "The gap in r²SCAN is typically 20 to 30% too narrow, by our tests."], "caution": "Some of these results are doubtful; see the notes after them.", "values": {"stable_charges": null, "transition_levels": null, "formation_energy_with_fermi_level_at_valence_band_top_eV": null, "formation_energy_with_fermi_level_in_mid_gap_eV": null}, "structure": {"cell": {"a": 6.014, "b": 7.963, "c": 4.63, "beta": 104.07}, "sites": [["Al", "4g", 0, 0.3137, 0], ["Si", "4i", 0.233, 0, 0.4004], ["O", "2c", 0, 0, 0.5], ["O", "4i", 0.413, 0, 0.7333], ["O", "8j", 0.2307, 0.1702, 0.2038]], "relaxed_in": "r²SCAN", "starting_structure": "a calculated one from the Open Quantum Materials Database"}, "ground_state": {"method": "r²SCAN", "program": "our DFT code", "energy_above_hull_meV_per_atom": 81, "magnetic_order": "none"}, "notes_on_the_results": {"notes": ["The perfect crystal gains by a distortion that a defect or a carrier set off in another calculation, so it is probably unstable at 0 K, and these numbers are for the undistorted form.", "The band edges are HSE06's, by our DFT code, 7.3 eV apart. Aligned by the mean electrostatic potential, HSE06's valence-band top lies 0.89 eV below r²SCAN's, and its conduction-band bottom 0.18 eV above r²SCAN's, whose gap is 6.23 eV with the supercell's settings. Unless it is said below, a deep level stays put while those edges move, so its depth changes by that edge's shift.", "The defect's levels aren't settled, since at a charge of 0, −2 and −4 the whole cell rearranged. Started from the same rearrangement, the perfect supercell gains nothing that matters in PBEsol, so the rearrangement is the defect's own, and reaches too far for this cell.", "The study goes on without counting those runs of the defect, so none of the numbers below is settled. That leaves no calculated state at a charge of −4, though one there may be stable. It may lie far lower, so any formation energy below may be far too high, and any charge beyond those that were calculated is a guess. As the Fermi level rises through the gap, the defect's charge goes from +4 to +3, then +2, then +1, then 0, then −1, then −2, then −3. (+4/+3) lies 0.81 eV above the valence-band top and 6.48 eV below the conduction-band bottom. (+3/+2) lies 1.25 eV above the valence-band top and 6.05 eV below the conduction-band bottom. (+2/+1) lies 1.82 eV above the valence-band top and 5.48 eV below the conduction-band bottom. (+1/0) lies 2.60 eV above the valence-band top and 4.70 eV below the conduction-band bottom. (0/−1) lies 2.83 eV above the valence-band top and 4.46 eV below the conduction-band bottom. (−1/−2) lies 3.63 eV above the valence-band top and 3.67 eV below the conduction-band bottom. (−2/−3) lies 4.31 eV above the valence-band top and 2.99 eV below the conduction-band bottom.", "At a charge of −3, with one unpaired electron and 54% of the atoms' spin on one O, its 4 nearest O (at first 1.58 to 1.65 Å away) move by up to 0.4 Å outwards and 0.2 Å inwards. At a charge of −2, its 4 nearest O (at first 1.58 to 1.65 Å away) move by up to 0.3 Å outwards and 0.2 Å inwards, and two O have formed a bond of 1.45 Å. At a charge of −1, with one unpaired electron and 88% of the atoms' spin on two O, one O atom nearby moves 2.9 Å, into the empty site, and then has 1 O at 1.37 Å. At a charge of 0, with two unpaired electrons and 81% of the atoms' spin on three O, its 4 nearest O (at first 1.58 to 1.65 Å away) move by up to 0.1 Å outwards and 0.7 Å inwards, and two O have formed a bond of 1.36 Å. At a charge of +1, with one unpaired electron and 90% of the atoms' spin on three O, one O atom nearby moves 1.1 Å towards the site, and then has 2 O at 1.35 Å.", "Formation energy, not settled: 4.37 eV with the Fermi level in mid-gap (−1.26 eV at the valence-band top and −5.91 eV at the conduction-band bottom), under the conditions of growth that favour the defect most, with a chemical potential, counted from the element at 0 K, of −6.86 eV for Si, in equilibrium with O₂ gas at 1000 K and 1 bar and solid SiO₂ from the Materials Project. Under the conditions that favour it least, it costs 6.86 eV more. Where the energy is below zero, the defect would form until it had moved the Fermi level. These energies put the crystal 81 meV per atom above its competing phases of other formulas, so it is taken as level with them, which narrows the chemical potentials' range or fixes them.", "At a charge of −1 the defect can capture an electron from the conduction-band bottom, which frees 3.67 eV. Its luminescence isn't settled, since its levels aren't, so these numbers are only for information. The atoms then rearrange, by 13.8 amu^½ Å in mass-weighted distance, and give 2.19 eV to phonons, so the emission peaks at 1.48 eV. Of that relaxation, 0.50 eV is the correction for the cell's size, mostly for the ions' polarisation beyond it. The motion and its forces are only those within the cell. An atom moves by 1.5 Å or more, so that distance is too long if a like site lies nearer. By the forces that set off that motion, the phonons' mean energy is 75 meV, and so the Huang–Rhys factor is 29. That makes the band 0.95 eV wide at half its height in the cold, and 1.01 eV at 300 K. The two states' parabolas cross 0.25 eV up, which is the classical barrier to capture without light. Any error in HSE06's gap passes into these energies.", "At a charge of +2, 0, −1, −2 and −4 at least one starting structure didn't settle, or rearranged the whole cell, and is left out. At a charge of −2 or above, the vacancy's holes can bond the anions around it in many ways. So further starting structures brought those anions together, or moved one towards the empty site. The most promising new structures, if any, were also relaxed in r²SCAN, and count where it finds them clearly lower. A still lower one isn't ruled out.", "These further numbers aren't settled. States at a charge of 0, −2 and −4 aren't counted, since the whole cell rearranged. If they are counted, then by r²SCAN's own states, at +4, +3, +2, +1, 0, −1, −2, −3 and −4, (+1/0) lies 2.51 eV above the valence-band top, (0/−1) lies 2.92 eV above the valence-band top, (−1/−4) lies 3.25 eV above the valence-band top and the uncounted state at a charge of −2 misses being stable by 0.18 eV. The formation energy in mid-gap is then 3.20 eV, under the conditions of growth that favour the defect most.", "The remaining notes are on the crystal's structure and ground state.", "Another structure of this formula, one from the Materials Project in space group C2/c, lies 73 meV per atom below the crystal."], "on_the_method": {"known_error": "This sort of defect wasn't checked systematically, but donors' levels deeper than 0.1 eV were 0.4 eV from measured ones on average, and anion vacancies' 0.6 eV; formation energies were 0.5 eV off for Schottky and Frenkel pairs, nearly all in halides, and a like calculation of neutral oxygen vacancies was 0.8 eV off."}}, "run_times": {"this_property": ["Our DFT code, r²SCAN single point (11 atoms, 80 k-points): 5 s on 4 vCPUs (AMD EPYC).", "Our DFT code, HSE06 single point with band energies (11 atoms, 48 k-points, bands at 1 k-point): 17 s on 16 vCPUs (AMD EPYC).", "Our DFT code, r²SCAN single point with band energies (11 atoms, 192 k-points, bands at 4 k-points): 8 s on 4 vCPUs (AMD EPYC).", "Our DFT code, r²SCAN DFPT Γ-point phonons, permittivity and Born charges with their ground state (11 atoms, 80 k-points, further k-points of its own for the field's response): 12 s on 16 vCPUs (AMD EPYC).", "pydefect, finite-size charge corrections, 65 runs: 2 to 4 s each on 4 vCPUs, summing to 2.5 min.", "Its runs, timed or not, include those on the perfect crystal, and any on an element, but not those behind its hull of competing phases."]}}